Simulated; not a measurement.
{"formula": "MgCoRuP2", "space_group": "I-4m2", "property": "electric field gradients and quadrupole couplings", "method": {"name": "r²SCAN", "program": "dft", "known_error": "In our tests on 74 crystals, 83 quadrupole couplings of various elements lay typically 10% from the measured ones, and within 25% four times in five, though small ones can be far off."}, "notes": ["The gradients are for atoms at rest. Vzz is the tensor's principal value of largest size. A coupling is the size of eQVzz/h, for the isotope's tabulated quadrupole moment Q (Stone, IAEA, INDC(NDS)-0833, 2021).", "The remaining notes are on the crystal's structure and ground state.", "r²SCAN puts the magnetic metals Cr, Fe and Co too low in energy beside many of their compounds, so one that has been made can seem unstable, most of all where that element is among its competing phases."], "caution": "Some of these results are doubtful; see the notes after them.", "values": {"sites": {"Mg": {"Vzz_1e21_V_per_m2": -0.62, "asymmetry": 0.0, "isotope": "25Mg", "quadrupole_coupling_size_MHz": 3.01, "highest_NQR_line_MHz": 0.902}, "Co": {"Vzz_1e21_V_per_m2": -5.46, "asymmetry": 0.0, "Vzz_axis": "along c", "isotope": "59Co", "quadrupole_coupling_size_MHz": 55.5, "highest_NQR_line_MHz": 11.9}, "Ru": {"Vzz_1e21_V_per_m2": -1.88, "asymmetry": 0.0, "isotope": "101Ru", "quadrupole_coupling_size_MHz": 20.9, "highest_NQR_line_MHz": 6.28}, "P": {"Vzz_1e21_V_per_m2": 1.48, "asymmetry": 0.93}}}, "structure": {"cell": {"a": 3.863, "c": 9.194}, "sites": [["Mg", "2a", 0, 0, 0], ["Co", "2c", 0, 0.5, 0.25], ["Ru", "2d", 0, 0.5, 0.75], ["P", "4e", 0, 0, 0.3791]], "relaxed_in": "r²SCAN", "starting_structure": "a calculated one from the Alexandria database"}, "ground_state": {"method": "r²SCAN", "program": "dft", "energy_above_hull_meV_per_atom": 57, "magnetic_order": "none"}, "notes_on_the_results": {"notes": ["By Löwdin's projections, Co's d orbitals hold 8.09 electrons, and dxy + dx²−y² − (dxz + dyz)/2 − dz² is −0.27, with z along the axis of Vzz. These counts move charge from anions to cations, so they compare only between sites with like neighbours, and to about 0.03 electron. A positive imbalance makes Vzz more positive, but uneven p orbitals, which aren't counted, often outweigh it.", "At Mg, Ru and P, a coarser mesh of k-points may change the gradient by up to a quarter, or by 0.04 × 10²¹ V/m² where it is small.", "Where the asymmetry is near 1, Vzz's sign and axis say little."]}, "run_times": {"this_property": ["r²SCAN single point with electric field gradients, 2 runs (5 atoms): 26 s (3,087 k-points) and 37 s (5,400 k-points) on 4 vCPUs (AMD EPYC).", "r²SCAN single point (5 atoms, 1,600 k-points): 23 s on 4 vCPUs (AMD EPYC).", "Together these used 5.7 vCPU-minutes."]}}